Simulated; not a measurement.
{"fragment": "cyclo[C(CHCH3)CHCHCHCH]", "formula": "C7H8", "face": "CoSi₂(110)", "about": "Part of a network of reactions for the thermal atomic layer deposition of CoSi2 on itself. The slab was cut from the crystal at rev-vdW-DF2's lattice (a = 5.349 Å), and is 7.6 Å thick, with its lowest 60% of atoms held and Co and Si outermost. In rev-vdW-DF2 its surface energy is 16% above that of the lowest face that was tried, (111), at chemical potentials midway between those of the film's equilibria with its two neighbouring solids. In rev-vdW-DF2's tests of this slab with Cl, CO and an adatom, a finer k-mesh than the energies' moved an energy of adsorption by up to 0.03 eV (1.8%), a wider cell (where the site was the same) by 0.02 eV (1.3%), and more held layers by 0.03 eV (1.8%), where the percentages are of those energies' mean size.", "method": "Plane-wave PAW DFT. rev-vdW-DF2 made the structures and vibrations, from starts that learned potentials proposed, and r²SCAN+rVV10, optB88-vdW and RPBE are single points on those structures. optB88-vdW is close kin to rev-vdW-DF2, so their agreement shows little, and RPBE has no dispersion, so it binds large fragments too weakly. A star marks what is adsorbed. Each fragment is alone in its cell on a clean face, where a film that grows is crowded and rough. Energies are electronic, with no zero-point energy unless they say so. The slab is Co30Si60, with its lowest 54 atoms held, in a cell of 1.21 nm² by 25 Å, with a dipole correction. Its k-mesh is 2×2 shifted for structures and 3×3 shifted for energies, which are extrapolated from a Gaussian smearing of 0.2 eV. Each energy had a search for lower electronic states. rev-vdW-DF2's also tested for a magnet, and the other methods have spin only where it found one. Free molecules and solids were relaxed in rev-vdW-DF2 too, in cells and meshes of their own, and each method has one cutoff for them and the slab. Atoms count as bonded within 1.22 times the sum of their covalent radii plus 0.1 Å, and hollows of different stacking aren't told apart. Wavenumbers are with the slab held still, so by the reduced mass the stretch of a bond to one of its atoms is too low, by up to about half where that atom is much the lighter.", "search": "The learned potential PET-MAD relaxed 112 starts, which were made by docking it at random sites. It then tried 96 changes to the lowest. Another learned potential relaxed 144 more starts. DFT relaxed 5 of the proposed structures.", "known_errors": ["Against 9 binding energies of H, O and small molecules on Ru, Rh and Ir, derived from measurements, the mean absolute error was 0.33 eV (29% of the mean size) in rev-vdW-DF2, 0.49 (43%) in r²SCAN+rVV10, 0.33 (29%) in optB88-vdW and 0.29 (25%) in RPBE. In rev-vdW-DF2, all of them were too strong. RPBE's error is mostly that of NH₃ and two alkanes, which it binds too weakly or not at all. In rev-vdW-DF2, 7 differences between them of over 0.2 eV (0.61 on average) were 25% off, and 100% had the right sign. So rev-vdW-DF2 missed our pass mark (0.2 eV and 25%, with differences under 50% off and 85% right in sign). Trends between faces are barely tested. No measured case had a halogen, a precursor or a large ligand, or was on Mo or a compound.", "A random 75 early fragments were searched again, about three times as hard and from another seed. In rev-vdW-DF2 that found a state over 0.1 eV lower (3% of a mean formation energy) in 6 of them, by at most 0.8 eV. The larger ones among them had had about 50 to 65 starts on PET-MAD, where later ones have 112."], "first_starts_that_became_something_else_on_PET-MAD": {"cyclo[C(CHCH3)CHCCHCH]* + H*": 2, "[CH3][CH][C]1[CH]2[CH][CH][CH]12*": 1}, "adsorption_energy_eV": {"reaction": "cyclo[C(CHCH3)CHCHCHCH](g) → cyclo[C(CHCH3)CHCHCHCH]*", "rev-vdW-DF2": -2.22, "r²SCAN+rVV10": -2.59, "optB88-vdW": -2.15, "RPBE": -0.53, "range": "2.06 eV, 110% of their mean size (0.44 eV without RPBE)", "signs": "agree"}, "formation_energy_eV": {"reaction": "7 CH4(g) → cyclo[C(CHCH3)CHCHCHCH]* + 10 H2(g)", "rev-vdW-DF2": 6.06, "r²SCAN+rVV10": 6.75, "optB88-vdW": 6.07, "RPBE": 8.5, "range": "2.44 eV, 36% of their mean size (0.69 eV without RPBE)", "signs": "agree"}, "desorption": {"about": "Whole, by detailed balance with an ideal gas, assuming that every collision sticks with no barrier, on 15 sites a nm². It may react sooner. The adsorbate's atoms vibrate harmonically on a rigid slab, with imaginary modes and those under 50 cm⁻¹ raised to that, which understates the entropy of what is loosely bound.", "°C": [200, 300, 400], "rev-vdW-DF2_zero_point_change_on_adsorbing_eV": 0.03, "free_energy_of_adsorption_at_10_Pa_eV": {"rev-vdW-DF2": [-0.66, -0.33, -0.01], "r²SCAN+rVV10": [-1.03, -0.71, -0.38], "optB88-vdW": [-0.59, -0.26, 0.06]}, "log10_rate_constant_per_s": {"rev-vdW-DF2": [-3.1, 0.9, 3.8], "r²SCAN+rVV10": [-7.1, -2.3, 1.0], "optB88-vdW": [-2.3, 1.6, 4.3], "range": [4.8, 3.9, 3.3]}, "unbound_at_this_structure_or_too_weakly_bound_for_a_rate_in": ["RPBE"]}, "in_rev-vdW-DF2": {"bonded": "C to 1 Co (×2); C to 1 Si (×4)", "bonds_to_the_slab_Å": {"C5–Co(s)": [2.17], "C7–Co(s)": [2.17], "C8–Si(s)": [1.96], "C10–Si(s)": [1.96], "C12–Si(s)": [1.95], "C14–Si(s)": [1.95]}, "own_bonds_Å": {"C1–C5": 1.51, "C5–C7": 1.4, "C7–C8": 1.51, "C8–C10": 1.54, "C10–C12": 1.59, "C7–C14": 1.51, "C12–C14": 1.54}, "bader_charge_e": -2.3, "bader_charges_e": {"C1": 0.03, "C5": -0.1, "C7": -0.11, "C8": -0.55, "C10": -0.57, "C12": -0.57, "C14": -0.56}, "work_function_eV": {"clean": 5.09, "with_it": 4.36}, "d_band_centre_of_the_bonded_atoms_when_clean_eV": -1.17, "largest_move_of_a_slab_atom_Å": 0.62, "wavenumbers_cm-1": "88 152 200 231 242 280 315 387 444 466 500 598 616 621 716 781 849 858 921 938 967 991 998 1018 1049 1062 1087 1138 1160 1182 1211 1224 1307 1359 1421 1433 1484 2909 2925 2942 2960 2968 2980 3009 3028", "poses_and_their_eV_above_it_on_the_structures_mesh": [["C to 1 Co (×2); C to 1 Si (×4)", 0.0], ["C to 1 Si (×3); C to 1 Co and 1 Si", 0.21], ["C to 1 Co (×4); C to 1 Si (×2)", 0.3], ["C to 1 Co (×3); C to 1 Si; C to 1 Co and 1 Si (×2)", 0.45]], "structure_Å": "C1 0.00 0.00 3.07; H2 -0.64 0.82 2.73; H3 -0.19 -0.16 4.15; H4 1.05 0.32 2.97; C5 -0.25 -1.29 2.33; H6 0.43 -2.10 2.61; C7 -1.51 -1.69 1.86; C8 -2.71 -0.81 1.68; H9 -2.82 -0.05 2.47; C10 -3.95 -1.71 1.54; H11 -4.61 -1.59 2.41; C12 -3.42 -3.21 1.53; H13 -3.84 -3.73 2.40; C14 -1.89 -3.14 1.65; H15 -1.48 -3.79 2.44; Co(s) -0.24 -1.24 0.15; Si(s) -2.29 0.07 -0.02; Si(s) -5.00 -1.14 -0.01; Si(s) -3.88 -4.32 -0.01; Si(s) -1.00 -3.56 -0.04"}, "run_times": ["a search for a fragment's poses with the learned potential PET-MAD (105 atoms): 917 s on 16 vCPUs (Intel Xeon).", "relaxations with a learned potential, and not DFT (105 atoms): 18 s on one shared H100.", "rev-vdW-DF2 relaxation of a slab, 6 runs (90 to 105 atoms): 25 to 308 s each on 16 vCPUs (AMD EPYC, Intel Xeon).", "rev-vdW-DF2 single point on a slab, with a search for lower electronic states, 3 runs (90 to 105 atoms): 59 to 470 s each on 16 vCPUs (AMD EPYC, Intel Xeon).", "r²SCAN+rVV10 single point on a slab, with a search for lower electronic states, 2 runs (90 to 105 atoms): 132 to 188 s each on 16 vCPUs (AMD EPYC).", "optB88-vdW single point on a slab, with a search for lower electronic states, 2 runs (90 to 105 atoms): 47 to 154 s each on 16 vCPUs (AMD EPYC, Intel Xeon).", "RPBE single point on a slab, with a search for lower electronic states, 2 runs (90 to 105 atoms): 38 to 79 s each on 16 vCPUs (AMD EPYC, Intel Xeon).", "rev-vdW-DF2 force constants of an adsorbate by finite differences in the DFT code, 3 runs (105 atoms): 436 to 551 s each on 16 vCPUs (AMD EPYC, Intel Xeon)."]}